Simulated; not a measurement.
{"formula": "KLu(SeO4)2", "space_group": "R-3", "property": "spin–orbit splittings at the band edges", "method": {"name": "r²SCAN with spin–orbit coupling", "program": "dft", "known_error": "In our tests on 11 semiconductors with no atom heavier than tellurium, r²SCAN's split-off energies were typically 5% under the measured ones (in Carrier and Wei, arXiv:cond-mat/0403409), while its gaps are usually too narrow, and its spin splittings have had only one test against measurement (Sakano et al., arXiv:1205.3005)."}, "notes": ["The bands, and so the gap, were made self-consistent with spin–orbit coupling, with no atom moved.", "The crystal has an inversion, which with time reversal keeps every level twofold, so no band's spins are split.", "r²SCAN puts lutetium's filled 4f level too high, so it may form the valence top here or mix into it, where a real crystal's doesn't.", "The remaining notes are on the crystal's structure and ground state.", "The gap in r²SCAN is typically 20 to 30% too narrow, by our tests."], "caution": "The crystal's structure or ground state is in some doubt; see the notes after the results.", "values": {"r²SCAN_gap_without_the_coupling_eV": 4.69, "r²SCAN_gap_with_the_coupling_eV": 4.66, "valence_top_at": "Γ", "conduction_bottom_at": "Γ", "valence_spin_splitting_meV": 0, "valence_spin_splitting_coefficient_α_eV_Å": 0, "conduction_spin_splitting_meV": 0, "conduction_spin_splitting_coefficient_α_eV_Å": 0}, "structure": {"cell": {"a": 5.22, "c": 23.425}, "sites": [["K", "3a", 0, 0, 0], ["Lu", "3b", 0, 0, 0.5], ["Se", "6c", 0, 0, 0.2471], ["O", "6c", 0, 0, 0.316], ["O", "18f", 0.0283, 0.3784, 0.8891]], "relaxed_in": "r²SCAN", "starting_structure": "a calculated one, made by putting other elements into a structure from the Materials Project or the Crystallography Open Database and relaxing it with the learned potential PET-OMat"}, "ground_state": {"method": "r²SCAN", "program": "dft", "energy_above_hull_meV_per_atom": 5, "magnetic_order": "none"}, "notes_on_the_results": {"notes": ["Without the coupling, neither edge is a threefold level that lies clear of the other bands, so no split-off energy is given.", "The remaining notes are on the crystal's structure and ground state.", "The crystal lies 5 meV per atom above another structure of this formula, one built by analogy with a form of KCeS₂O₈, in space group P-1."]}, "run_times": {"this_property": ["r²SCAN+SOC single point with band energies (12 atoms, 49 k-points, with a search for the band edges over many further k-points): 11 s on 16 vCPUs (AMD EPYC)."]}}